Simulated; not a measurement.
{"formula": "Rb4CuSi2O7", "space_group": "P-1", "property": "effective masses", "method": {"name": "r²SCAN without spin–orbit coupling or phonons, as the bare bands' conductivity masses, averaged over each edge's carriers at 300 K", "program": "The DFT code and BoltzTraP2 26.3.1", "known_error": "We have no test on magnets or on bands as narrow as its electrons' and holes', whose masses depend strongly on the functional, and whose real carriers often hop as small polarons."}, "notes": ["A carrier's mass is the harmonic mean over directions.", "The distance to the next band is the least at one k-point, among the states within 0.1 eV of the edge.", "The moments are held in their order, which a real crystal may have lost at 300 K. Another order, even of nearly the same energy, can halve or double a heavy mass.", "Values are capped at 50 mₑ. A heavier mass is only rough, and the interpolation's noise can make it far too light.", "The remaining notes are on the crystal's structure and ground state.", "r²SCAN can choose the wrong magnetic order, or give one to a crystal that really has none."], "caution": "Some of these results are doubtful; see the notes after them.", "structure": {"cell": {"a": 6.279, "b": 7.131, "c": 7.156, "alpha": 114.57, "beta": 100.43, "gamma": 107.86}, "sites": [["Rb", "2i", 0.1804, 0.4204, 0.7791], ["Rb", "2i", 0.4357, 0.9567, 0.7235], ["Cu", "1a", 0, 0, 0], ["Si", "2i", 0.2825, 0.4202, 0.275], ["O", "1h", 0.5, 0.5, 0.5], ["O", "2i", 0.0245, 0.2599, 0.267], ["O", "2i", 0.2957, 0.6415, 0.2628], ["O", "2i", 0.3133, 0.2296, 0.0638]], "relaxed_in": "r²SCAN", "starting_structure": "a calculated one from the Materials Project"}, "values": {"electron_mass_mₑ": "over 50", "electron_masses_by_direction_mₑ": {"at 4° from a": "over 50", "at 18° from the normal to the ab plane": "over 50", "at 13° from the normal to the ac plane": "over 50"}, "electron_density_of_states_mass_mₑ": 19, "effective_density_of_conduction_states_at_300_K_per_cm3": 2.1e+21, "distance_to_the_next_conduction_band_of_its_spin_eV": 1.28, "hole_mass_mₑ": "over 50", "hole_masses_by_direction_mₑ": {"along a": 30, "at 23° from [111]": "over 50", "at 6° from [01−1]": "over 50"}, "hole_density_of_states_mass_mₑ": 19, "effective_density_of_valence_states_at_300_K_per_cm3": 2e+21, "distance_to_the_next_valence_band_of_its_spin_eV": 0.82}, "ground_state": {"method": "r²SCAN", "program": "dft", "energy_above_hull_meV_per_atom": 1, "magnetic_order": "antiferromagnetic"}, "notes_on_the_results": {"notes": ["Electrons: 94 mₑ at 4° from a, 490 at 18° from the normal to the ab plane and 1700 at 13° from the normal to the ac plane, with a harmonic mean of 230. Their density-of-states mass, with all bands and valleys, is 18.9 mₑ. At the edge's own wavevector, the next band of its spin lies 2.20 eV higher. Among the states within 0.1 eV of the edge, that vertical distance falls to about 1.28 eV.", "Holes: 30.0 mₑ along a, 490 at 23° from [111] and 1500 at 6° from [01−1], with a harmonic mean of 83. Their density-of-states mass, with all bands and valleys, is 18.6 mₑ. At the edge's own wavevector, the next band of its spin lies 0.90 eV lower. Among the states within 0.1 eV of the edge, that vertical distance falls to about 0.82 eV.", "The gap of these bands, 1.69 eV, is well under HSE06's, 3.81, but HSE06 can overstate the gaps of such compounds, so either may be the nearer.", "The magnetic cell is twice as large as the crystal's primitive cell. That folds the bands, so the next band can be the same one, brought from another wavevector.", "The remaining notes are on the crystal's structure and ground state.", "Without a U, the gap in r²SCAN of a compound with moments on an open d shell can be several times too narrow."]}, "run_times": {"this_property": ["r²SCAN single point with band energies, 5 runs (28 atoms, 90 k-points, spin-polarised): from 28 s (bands at 1 k-point) to 96 s (bands at 320 k-points) on 16 vCPUs (AMD EPYC), summing to 5.0 min.", "BoltzTraP2, band interpolation and Boltzmann transport (28 atoms, 4 bands, 58 irreducible k-points): 2 s on 4 vCPUs (Intel Xeon).", "Together these used 80 vCPU-minutes."]}}